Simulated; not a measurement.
{"formula": "Y5RuRh4", "space_group": "P4/mmm", "property": "relaxed structure and formation energy", "method": {"name": "r²SCAN", "program": "dft", "known_error": "On alloys and other crystals with few anions or none in our tests, it missed measured formation enthalpies by 0.05 eV per atom and volumes by 1.5% on average. Its competing phases and elements may have used any of our builds. Put on one zero, their energies agreed within 0.13 meV per atom in nine of ten, but about one magnetic run in fifty ended in another state."}, "notes": ["A learned potential took the relaxation's first steps, and DFT finished it. No distortion of lower symmetry was looked for, except any that an order of spins or orbitals brings, so the crystal may be unstable against one.", "The hull is built from a list of measured and predicted phases of these elements, in the same method. Most of those were relaxed by a learned potential and then loosely by DFT, which in a few left the potential's cell as it was.", "In our tests the cohesive energies of 22 transition metals missed by 0.4 eV per atom on average, and a compound carries its elements' errors in proportion.", "The states at the Fermi level are averaged over about 0.1 eV.", "A label such as Y1 counts that element's sites, in the structure's order.", "The formation energy is relative to hcp Y (ferromagnetic in r²SCAN, unlike the real metal; the moments lower that metal by about 40 meV per Y atom), hcp Ru and fcc Rh.", "Our list of phases has no other structure of this formula, so none was compared."], "values": {"formation_energy_eV_per_atom": -0.772, "energy_above_hull_meV_per_atom": 4, "cohesive_energy_eV_per_atom": 5.64, "band_gap_eV": 0.0, "states_at_fermi_level_per_eV_per_atom": 0.36, "unenhanced_sommerfeld_coefficient_mJ_per_K2_per_mol_of_atoms": 0.86, "density_g_per_cm3": 8.01, "volume_Å3_per_atom": 19.85, "magnetic_order": "none", "dimensions_of_bonding": 3, "is_polar": false, "nearest_neighbours_Å": {"Y–Rh": 2.93, "Y–Ru": 2.93}, "neighbours": {"Y1": "8 Rh at 2.95 Å and 6 Y (4 at 3.41 and 2 at 3.42 Å)", "Y2": "8 Rh (4 at 2.93 and 4 at 2.96 Å) and 6 Y (4 at 3.41 and 2 at 3.42 Å)", "Y3": "4 Ru at 2.93 Å, 4 Rh at 2.99 Å and 6 Y (1 at 3.33, 4 at 3.41 and 1 at 3.42 Å)", "Ru": "8 Y at 2.93 Å, 4 Ru at 3.41 Å and 2 Rh at 3.43 Å", "Rh1": "8 Y (4 at 2.95 and 4 at 2.96 Å) and 6 Rh (1 at 3.38, 1 at 3.40 and 4 at 3.41 Å)", "Rh2": "8 Y (4 at 2.93 and 4 at 2.99 Å), 5 Rh (1 at 3.38 and 4 at 3.41 Å) and 1 Ru at 3.43 Å"}, "lowest_mixture_of_other_formulas": [{"formula": "Y6RuRh5", "space_group": "Cmmm", "share_of_atoms": 0.8, "formation_energy_eV_per_atom": -0.793, "structure_is_from": "Alexandria"}, {"formula": "Y3RuRh2", "space_group": "Cmmm", "share_of_atoms": 0.2, "formation_energy_eV_per_atom": -0.706, "structure_is_from": "Alexandria"}], "energy_above_that_mixture_meV_per_atom": 4}, "structure": {"cell": {"a": 3.415, "c": 17.021}, "sites": [["Y", "1a", 0, 0, 0], ["Y", "2g", 0, 0, 0.201], ["Y", "2g", 0, 0, 0.4022], ["Ru", "1d", 0.5, 0.5, 0.5], ["Rh", "2h", 0.5, 0.5, 0.1], ["Rh", "2h", 0.5, 0.5, 0.2986]], "relaxed_in": "r²SCAN", "before_relaxation": {"source": "a calculated one from the Alexandria database", "space_group": "P4/mmm", "cell": {"a": 3.443, "c": 17.054}, "sites": [["Y", "1a", 0, 0, 0], ["Y", "2g", 0, 0, 0.2006], ["Y", "2g", 0, 0, 0.4021], ["Ru", "1d", 0.5, 0.5, 0.5], ["Rh", "2h", 0.5, 0.5, 0.0999], ["Rh", "2h", 0.5, 0.5, 0.2984]]}}, "notes_on_the_results": {"notes": ["The relaxed crystal is itself among the listed phases, one from Alexandria.", "No lower state came from starting with parallel or opposed spins."]}, "run_times": {"relaxation_and_ground_state": ["The learned potential PET-MAD, first guess at the structure, which DFT may not use (10 atoms): 10 s on 4 vCPUs (AMD EPYC).", "r²SCAN single point, 11 runs: from 10 s (10 atoms, 162 k-points, light settings) to 30 s (10 atoms, 162 k-points, spin-polarised, light settings) on 4 vCPUs (AMD EPYC), summing to 3.7 min.", "r²SCAN relaxation (10 atoms, 256 k-points, 4 steps): 10 s on 16 vCPUs (AMD EPYC).", "r²SCAN single point with band energies (10 atoms, 256 k-points, bands at 126 k-points): 8 s on 16 vCPUs (AMD EPYC).", "Together these used 20 vCPU-minutes."]}}